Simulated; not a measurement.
{"formula": "Ag2AlBS4", "space_group": "I-4", "property": "point defect", "of": {"defect": "Mg on Al's site"}, "method": {"name": "r²SCAN supercell at one k-point, searched from several starting structures in PBEsol, corrected for its size, and set against HSE06's band edges", "program": "VASP 6.6.1, with our DFT code for the band edges and the permittivity, and pydefect 0.10.1 for the correction", "known_error": "Twenty-four acceptors' levels were 0.26 eV from measured ones on average, and mostly too deep; formation energies were 0.5 eV off for Schottky and Frenkel pairs, nearly all in halides, and a like calculation of neutral oxygen vacancies was 0.8 eV off."}, "notes": ["Charges from +1 to −1 were calculated, in a supercell of 48 atoms whose images lie 10.0 Å apart. There, at one mean-value k-point, away from Γ, VASP relaxed seven defect structures with PBEsol, and then, with r²SCAN, the best at each charge that the defect held. A relaxation stops, often at its first step in the second functional, once it is predicted to gain under 4 meV more in the first or 8 meV in the second, and that gain is counted. One that runs out of steps may have up to 50 meV left. The size correction (after Kumagai and Oba) uses a static permittivity of 8.0 to 8.7 by axis.", "The remaining notes are on the crystal's structure and ground state.", "r²SCAN puts Cu's and Ag's filled d levels too high, so such a compound's gap is typically 0.6 to 1.1 eV too narrow, and can close."], "caution": "Some of these results are doubtful; see the notes after them.", "values": {"host_band_gap_eV": 3.23, "stable_charges": [0, -1], "transition_levels": [{"charges": "0/-1", "above_valence_band_eV": 0.24, "below_conduction_band_eV": 2.99, "kind": "probably a shallow acceptor"}], "formation_energy_with_fermi_level_at_valence_band_top_eV": {"0": 1.17, "-1": 1.4}, "formation_energy_with_fermi_level_in_mid_gap_eV": -0.21, "growth_for_these_energies": {"favours_the_defect": "most", "chemical_potentials_from_elements_at_0_K_eV": {"Mg": -3.17, "Al": -3.18}, "in_equilibrium_with": ["the phases into which the crystal would decompose, in its place", "solid AgAlS₂ from the Materials Project", "solid AgBS₂ (structure by analogy)", "solid BS₂", "solid MgS from the Materials Project", "solid Ag₃BS₃ (structure by analogy)"]}, "unpaired_electrons": {"0": 1, "-1": 0}}, "structure": {"cell": {"a": 5.59, "c": 9.546}, "sites": [["Ag", "2a", 0, 0, 0], ["Ag", "2c", 0, 0.5, 0.25], ["Al", "2b", 0, 0, 0.5], ["B", "2d", 0, 0.5, 0.75], ["S", "8g", 0.1821, 0.2784, 0.6353]], "relaxed_in": "r²SCAN", "starting_structure": "a calculated one from the Alexandria database"}, "ground_state": {"method": "r²SCAN", "program": "our DFT code", "energy_above_hull_meV_per_atom": 28, "magnetic_order": "none"}, "notes_on_the_results": {"notes": ["Aligned by the mean electrostatic potential, HSE06's valence-band top lies 0.53 eV below r²SCAN's, and its conduction-band bottom 0.16 eV above r²SCAN's, whose gap is 2.54 eV with the supercell's settings. Unless it is said below, a deep level stays put while those edges move, so its depth changes by that edge's shift.", "At a charge of 0 the hole has a wide orbital made of the band's own states, so that hole's energy is counted from the valence-band top, and moves with it from r²SCAN to HSE06.", "At a charge of −1, it has 4 S at 2.39 Å, where Al had 4 S at 2.26 Å. At a charge of 0, with one unpaired electron, it has 4 S at 2.39 Å, where Al had 4 S at 2.26 Å.", "These energies put the crystal 28 meV per atom above its competing phases of other formulas, which is within the functional's error, so it is taken as level with them, which narrows the chemical potentials' range or fixes them.", "The following capture's numbers are only for information, and aren't settled, since a carrier has a wide orbital, which so small a cell confines. At a charge of 0 the defect can capture an electron from the conduction-band bottom, which frees 2.99 eV. The atoms then move, by 0.7 amu^½ Å in mass-weighted distance, and give 0.09 eV to phonons, so the emission peaks at 2.90 eV. Of that relaxation, 0.08 eV is the correction for the cell's size, mostly for the ions' polarisation beyond it. The motion and its forces are only those within the cell. They relax too little within the cell for the phonons' energy to be told from noise, but by a classical estimate the band is 0.16 eV wide at half its height at 300 K. As it came, that energy is 44 meV, for a Huang–Rhys factor of 2.1, which is only for information. The two states' parabolas cross 22.7 eV up, which is the classical barrier to capture without light. Any error in HSE06's gap passes into these energies.", "With the Fermi level less than 1.83 eV below the conduction-band bottom its energy is below zero, so it would form until it had pushed the Fermi level back.", "The level (0/−1) is probably shallow, since nearly all of its depth is the correction for the cell's size. Only the nearest neighbours are listed, so longer bonds may be left out. HSE06 often makes so wide a gap too narrow, by a few tenths of an eV or, in the widest, by over 2 eV, so levels may lie further from one edge or both than is given, and one just inside the true gap may be missed. The edges' error also passes into the formation energies of charged states, and of those with a shallow or localised carrier."]}, "run_times": {"this_property": ["Our DFT code, r²SCAN single point (8 atoms, 4×4×4 k-mesh): 12 s on 4 vCPUs (AMD EPYC 7R43).", "Our DFT code, HSE06 single point with band energies (8 atoms, 4×4×4 k-mesh, bands at 1 k-point): 19 s on 16 vCPUs (Intel Xeon).", "Our DFT code, r²SCAN single point with band energies (8 atoms, 128 k-points, bands at 4 k-points): 8 s on 4 vCPUs (Intel Xeon Platinum 8488C).", "Our DFT code, r²SCAN DFPT Γ-point phonons, permittivity and Born charges with their ground state (8 atoms, 5×5×5 k-mesh, further k-points of its own for the field's response): 19 s on 16 vCPUs (AMD EPYC).", "pydefect, finite-size charge corrections, 9 runs: 2 to 3 s each on 4 vCPUs (AMD EPYC), summing to 24 s.", "Its runs, timed or not, include those on the perfect crystal, and any on an element, but not those behind its hull of competing phases."]}}